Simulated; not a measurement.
{"formula": "Sr3RhP2", "space_group": "Pnma", "property": "electric field gradients and quadrupole couplings", "method": {"name": "r²SCAN+rVV10", "program": "dft", "known_error": "In our tests on 74 crystals, 83 quadrupole couplings of various elements lay typically 10% from the measured ones, and within 25% four times in five, though small ones can be far off."}, "notes": ["The gradients are for atoms at rest. Vzz is the tensor's principal value of largest size. A coupling is the size of eQVzz/h, for the isotope's tabulated quadrupole moment Q (Stone, IAEA, INDC(NDS)-0833, 2021). A site's number counts its element's sites in the structure's order."], "caution": "Some of these results are doubtful; see the notes after them.", "values": {"sites": {"Sr1": {"Vzz_1e21_V_per_m2": -5.11, "asymmetry": 0.93, "Vzz_axis": "at 29° to its shortest bond (to Rh)", "isotope": "87Sr", "quadrupole_coupling_size_MHz": 37.7, "highest_NQR_line_MHz": 5.82}, "Sr2": {"Vzz_1e21_V_per_m2": -6.6, "asymmetry": 0.54, "Vzz_axis": "towards a neighbouring P", "isotope": "87Sr", "quadrupole_coupling_size_MHz": 48.6, "highest_NQR_line_MHz": 7.91}, "Sr3": {"Vzz_1e21_V_per_m2": 8.99, "asymmetry": 0.38, "Vzz_axis": "at 21° to its shortest bond (to P)", "isotope": "87Sr", "quadrupole_coupling_size_MHz": 66.3, "highest_NQR_line_MHz": 10.9}, "Rh": {"Vzz_1e21_V_per_m2": 11.8, "asymmetry": 0.01}, "P1": {"Vzz_1e21_V_per_m2": -2.69, "asymmetry": 0.43}, "P2": {"Vzz_1e21_V_per_m2": 3.31, "asymmetry": 0.67}}}, "structure": {"cell": {"a": 11.822, "b": 4.242, "c": 12.234}, "sites": [["Sr", "4c", 0.0634, 0.25, 0.1199], ["Sr", "4c", 0.2025, 0.25, 0.8006], ["Sr", "4c", 0.3815, 0.25, 0.0508], ["Rh", "4c", 0.1266, 0.25, 0.3589], ["P", "4c", 0.2995, 0.25, 0.4795], ["P", "4c", 0.4665, 0.25, 0.8129]], "relaxed_in": "r²SCAN+rVV10", "starting_structure": "a calculated one from the Alexandria database"}, "ground_state": {"method": "r²SCAN+rVV10", "program": "dft", "energy_above_hull_meV_per_atom": 82, "magnetic_order": "none"}, "notes_on_the_results": {"notes": ["At Rh, P1 and P2, a coarser mesh of k-points may change the gradient by up to a quarter, or by 0.04 × 10²¹ V/m² where it is small.", "Where the asymmetry is near 1, Vzz's sign and axis say little."]}, "run_times": {"this_property": ["r²SCAN+rVV10 single point with electric field gradients, 2 runs (24 atoms): 39 s (144 k-points) and 46 s (320 k-points) on 16 vCPUs (Intel Xeon)."]}}